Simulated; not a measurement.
{"formula": "FrSbCl4", "space_group": "C2/m", "property": "spin–orbit splittings at the band edges", "method": {"name": "r²SCAN with spin–orbit coupling", "program": "dft", "known_error": "In our tests on 11 semiconductors with no atom heavier than tellurium, r²SCAN's split-off energies were typically 5% under the measured ones (in Carrier and Wei, arXiv:cond-mat/0403409), while its gaps are usually too narrow, and its spin splittings have had only one test against measurement (Sakano et al., arXiv:1205.3005)."}, "notes": ["The bands, and so the gap, were made self-consistent with spin–orbit coupling, with no atom moved.", "The crystal has an inversion, which with time reversal keeps every level twofold, so no band's spins are split.", "Coordinates of k are in the reciprocal axes of the conventional cell.", "The remaining notes are on the crystal's structure and ground state.", "Nearly all the compounds of Fr from which the hull is built are copies of like elements' compounds, so a missing competing phase is likelier than usual.", "The gap of a halide in r²SCAN+rVV10 is typically 25 to 35% too narrow, by our tests.", "With spin–orbit coupling a gap in r²SCAN+rVV10 is usually too narrow, so it needn't be nearer the real one than the gap without."], "structure": {"cell": {"a": 12.494, "b": 7.359, "c": 8.969, "beta": 115.16}, "sites": [["Fr", "4i", 0.1157, 0, 0.3702], ["Sb", "4i", 0.3852, 0, 0.1072], ["Cl", "4g", 0, 0.2431, 0], ["Cl", "4i", 0.4274, 0, 0.6508], ["Cl", "8j", 0.1788, 0.2469, 0.7577]], "relaxed_in": "r²SCAN+rVV10", "starting_structure": "a guess, made by putting other elements into another crystal's structure, with its cell estimated from like compounds, by learned potentials and a fit to DFT's volumes"}, "values": {"r²SCAN_gap_without_the_coupling_eV": 3.82, "r²SCAN_gap_with_the_coupling_eV": 3.66, "valence_top_at": "near k = (0.01, 0.47, 0)", "conduction_bottom_at": "zone-boundary point k = (0, 0, 0.5)", "valence_spin_splitting_meV": 0, "valence_spin_splitting_coefficient_α_eV_Å": 0, "conduction_spin_splitting_meV": 0, "conduction_spin_splitting_coefficient_α_eV_Å": 0}, "ground_state": {"method": "r²SCAN+rVV10", "program": "dft", "energy_above_hull_meV_per_atom": 11, "magnetic_order": "none"}, "notes_on_the_results": {"notes": ["Without the coupling, neither edge is a threefold level that lies clear of the other bands, so no split-off energy is given."]}, "run_times": {"this_property": ["r²SCAN single point, 2 runs (12 atoms): 13 s (24 k-points) and 35 s (100 k-points) on 4 vCPUs (Intel Xeon).", "r²SCAN single point with band energies, 2 runs (12 atoms, 24 k-points): 5 s (bands at 53 k-points) and 17 s (bands at 62 k-points) on 16 vCPUs.", "r²SCAN single point with band energies (12 atoms, 24 k-points, bands at 30 k-points): 29 s on 4 vCPUs (Intel Xeon).", "r²SCAN+SOC single point with band energies (12 atoms, 24 k-points, with a search for the band edges over many further k-points): 6.2 min on 16 vCPUs (Intel Xeon).", "Together these used 1.8 vCPU-hours."]}}